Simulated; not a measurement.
{"material": "amorphous SiO₂/largely crystalline HfO₂ with an oxide layer of 50% Ba and 50% Te", "family": "dipole layers between amorphous silica and largely crystalline hafnia", "design": {"dopant": "Te", "codopant": "Ba", "share": 50}, "added_cations_1e14_per_cm2": {"Ba": 3.63, "Te": 3.63}, "method": "Learned potentials made this structure. NEP89 quenched the two films, and PET-MAD relaxed them, and then, with every mass set to 25 u, melted the middle of the stack at 5000 K, held it at 3200 K for 4.5 ps, cooled it to 1400 K in 9 ps and then to 100 K, and relaxed it. r²SCAN at 500 eV (PAW, Γ point, dipole correction) then relaxed it for up to 12 steps, towards 0.12 eV/Å. Atoms tagged 0 stayed where the potentials put them, and those tagged 2 moved as one body. The undoped stacks' and crystalline oxides' values were calculated beforehand in the DFT code, with the same PAW files. A threshold shift is the vacuum step of a blank, which is the same stack with a layer of HfO₂, less this stack's.", "check_against_measurements": "This method missed its check: for six elements, differences between mean shifts were 0.32 V off, where 0.25 was allowed and predicting no change gives 0.44. That supports a large change's direction, and not its size. The other quantities are unchecked. No measured shift was compared for Ba. No measured shift was compared for Te.", "limits": "There is no silicon channel, gate metal or fixed charge, and the layer was put at the interface by hand. The potentials have no explicit long-range electrostatics. PET-MAD's energies favour large dipoles more than r²SCAN's do, so it probably exaggerates differences between layers. The slab's free faces can set its gap. The melt's height is fixed by an assumed volume for each oxide, which the added thickness mostly repeats.", "note": "This is one small glass. Its step scatters from glass to glass by 0.6 to 1.2 V, depending on the layer, so only the mean of many is a prediction. A state's shares are as the DFT code divides it among the atoms, and another division would give other shares.", "zero_of_the_shifts": "The blank only adds HfO₂ to HfO₂, which should shift nothing, yet its vacuum step lies 0.26 ± 0.05 V from that of the stack with no layer, for an unknown cause. So the zero of these shifts is unsure by about that much, and those from the blank were mostly more negative than the measured ones.", "threshold_shift_of_all_cells_V": {"mean": -1.042, "standard_error": 0.08, "cells": 127, "mean_from_the_stack_with_no_layer": -0.766}, "r2SCAN": {"vacuum_step_hafnia_less_silica_eV": -1.566, "slab_gap_eV": 3.757, "highest_filled_state_shares": {"O": 0.93, "Si": 0.02, "Hf": 0.02, "Ba": 0.02, "Te": 0.01}, "lowest_empty_state_shares": {"O": 0.46, "Si": 0.01, "Hf": 0.07, "Ba": 0.02, "Te": 0.44}, "threshold_shift_V": 0.421, "largest_force_left_eV_per_angstrom": 0.296, "dopants": {"Ba": {"effective_coordination_number": 6.43, "oxygen_bond_angstrom": 2.801, "share_of_its_oxygens_on_Si": 0.57, "share_of_its_oxygens_on_Hf": 0.43}, "Te": {"effective_coordination_number": 3.32, "oxygen_bond_angstrom": 1.943, "share_of_its_oxygens_on_Si": 0.0, "share_of_its_oxygens_on_Hf": 0.75}}, "Si_O_Si_bridges": 44, "oxygens_on_one_Si": 8, "O_O_bonds": 0}, "structure_from_the_learned_potentials": {"cell_angstrom": [10.5, 10.5, 30.0], "elements": "O O O O O O O O O Si O O Si Si O Si Si Si O O O O O O O Si O O O O O Si O O O O O O O O O O Si Si Si O Si O O O Si O O O Si Si O O Si Si Si O Si O Si Si O O Si O Si Si O Hf O O Hf Hf Hf O O Hf Hf O O O O Hf O O O O Hf Hf Hf Hf Hf O O O O Hf Hf O O O Hf O Hf O O O Hf Hf O O Hf O O Hf O Hf O O O Hf Hf O O O O O O Hf O O O O O O O O O O O O Ba O Ba O Te Te O Te Ba Ba O O O Te O O O O", "tags": "01101110110101000101001000100111001000011100110111111101000100000100111121112212122111121122111111222112222212221121222222121221111122122212111111111111111111111111", "positions_angstrom": [[2.528, 2.356, 7.893], [2.843, 7.396, 11.143], [9.902, 0.533, 10.526], [9.384, 2.866, 5.62], [9.695, 2.712, 11.972], [9.869, 5.26, 12.544], [7.257, 7.532, 13.958], [5.701, 1.542, 8.278], [3.881, 1.514, 9.96], [1.642, 7.45, 10.117], [9.777, 0.232, 5.89], [0.658, 6.25, 10.578], [1.121, 2.605, 8.667], [0.241, 1.601, 11.47], [4.651, 5.591, 5.35], [5.046, 5.304, 8.505], [5.757, 1.38, 6.666], [0.105, 10.009, 9.525], [10.267, 6.33, 7.706], [7.594, 4.115, 12.385], [6.161, 8.542, 8.008], [0.676, 4.146, 8.51], [7.842, 9.73, 12.588], [8.3, 8.687, 6.338], [2.06, 7.514, 8.491], [2.782, 2.344, 6.274], [3.193, 9.956, 11.305], [6.246, 7.569, 5.565], [6.214, 5.723, 7.473], [0.569, 8.69, 10.355], [1.647, 0.052, 9.116], [9.657, 6.089, 11.174], [2.756, 3.814, 5.586], [6.211, 10.37, 6.191], [6.3, 2.27, 10.85], [10.495, 1.789, 7.826], [9.468, 9.701, 8.344], [2.093, 6.323, 6.181], [4.251, 1.66, 6.052], [3.995, 9.475, 8.893], [1.169, 2.344, 10.279], [5.508, 8.589, 10.78], [6.706, 8.83, 6.511], [8.045, 3.649, 6.207], [4.59, 9.346, 11.928], [5.153, 3.612, 12.946], [3.29, 5.213, 6.169], [5.374, 0.203, 12.286], [0.876, 0.85, 12.723], [4.836, 6.689, 9.338], [3.146, 0.067, 9.779], [5.206, 4.001, 9.461], [6.324, 10.184, 14.686], [8.763, 7.384, 11.647], [1.117, 7.121, 7.22], [6.458, 2.938, 12.347], [1.428, 1.684, 5.626], [7.371, 4.934, 5.378], [9.78, 4.975, 8.472], [9.132, 3.864, 12.961], [6.162, 5.963, 5.868], [6.855, 2.518, 6.23], [9.676, 9.382, 6.774], [8.59, 4.231, 7.647], [10.389, 1.69, 6.194], [5.109, 8.327, 9.214], [3.717, 4.89, 7.699], [0.492, 8.458, 6.528], [6.686, 0.191, 13.201], [9.004, 5.318, 9.88], [5.254, 2.331, 9.63], [8.418, 8.244, 13.026], [3.527, 9.107, 24.65], [5.345, 6.881, 20.498], [0.053, 5.596, 21.025], [3.479, 8.043, 20.827], [1.778, 2.707, 24.219], [1.778, 7.956, 24.217], [10.486, 4.189, 19.516], [7.03, 6.666, 24.586], [3.646, 2.797, 20.532], [3.527, 5.292, 23.119], [5.278, 7.955, 24.218], [10.348, 9.716, 16.97], [0.006, 2.81, 20.933], [5.314, 5.343, 19.202], [7.136, 5.578, 20.922], [0.031, 0.042, 23.118], [0.168, 8.109, 20.369], [7.197, 1.821, 16.502], [0.026, 3.857, 24.643], [5.277, 9.422, 22.83], [1.706, 1.542, 20.514], [5.43, 1.581, 20.494], [6.997, 9.249, 18.803], [10.337, 9.675, 18.867], [7.169, 4.336, 19.16], [6.995, 0.327, 20.999], [0.029, 6.668, 24.586], [3.529, 1.417, 24.592], [1.778, 4.171, 22.828], [5.777, 8.325, 15.213], [3.598, 9.484, 19.397], [8.78, 9.426, 22.826], [1.78, 1.444, 22.638], [8.781, 6.697, 22.631], [8.778, 2.705, 24.212], [0.029, 9.109, 24.643], [8.716, 1.618, 20.502], [7.025, 3.856, 24.639], [5.275, 1.443, 22.632], [7.029, 1.416, 24.583], [8.835, 6.988, 20.458], [1.76, 6.936, 20.491], [5.278, 6.694, 22.634], [8.578, 0.25, 18.976], [5.276, 2.706, 24.213], [8.777, 4.174, 22.824], [8.784, 1.446, 22.63], [0.027, 5.291, 23.117], [1.78, 6.693, 22.634], [7.028, 0.039, 23.117], [10.48, 0.335, 20.869], [3.528, 3.858, 24.645], [2.265, 8.068, 18.497], [7.027, 5.291, 23.117], [3.528, 0.04, 23.123], [1.486, 7.224, 15.805], [1.642, 3.0, 19.012], [1.841, 0.099, 19.071], [3.394, 5.442, 20.869], [8.879, 3.042, 18.964], [1.781, 9.42, 22.826], [8.779, 7.958, 24.214], [5.284, 0.201, 18.915], [3.528, 6.666, 24.589], [0.028, 1.416, 24.589], [5.276, 4.172, 22.823], [3.579, 0.316, 20.979], [7.028, 9.107, 24.643], [6.999, 2.877, 20.675], [5.288, 6.199, 15.291], [4.93, 3.523, 16.074], [5.139, 8.175, 18.93], [6.857, 8.65, 16.879], [1.635, 5.518, 18.985], [4.823, 5.996, 12.136], [4.467, 8.454, 13.272], [1.59, 8.946, 13.289], [8.803, 8.208, 18.753], [6.387, 4.645, 15.422], [3.364, 4.246, 19.252], [7.161, 1.735, 13.266], [2.938, 7.097, 16.913], [9.368, 1.065, 15.13], [9.352, 7.306, 16.263], [9.23, 3.532, 14.506], [3.938, 8.548, 16.21], [8.923, 5.557, 19.036], [5.434, 1.811, 16.927], [7.15, 4.961, 17.111], [5.639, 2.751, 18.604], [9.7, 8.487, 13.952], [7.049, 8.063, 20.529]]}, "structure_after_r2SCAN": {"cell_angstrom": [10.5, 10.5, 30.0], "elements": "O O O O O O O O O Si O O Si Si O Si Si Si O O O O O O O Si O O O O O Si O O O O O O O O O O Si Si Si O Si O O O Si O O O Si Si O O Si Si Si O Si O Si Si O O Si O Si Si O Hf O O Hf Hf Hf O O Hf Hf O O O O Hf O O O O Hf Hf Hf Hf Hf O O O O Hf Hf O O O Hf O Hf O O O Hf Hf O O Hf O O Hf O Hf O O O Hf Hf O O O O O O Hf O O O O O O O O O O O O Ba O Ba O Te Te O Te Ba Ba O O O Te O O O O", "tags": "01101110110101000101001000100111001000011100110111111101000100000100111121112212122111121122111111222112222212221121222222121221111122122212111111111111111111111111", "positions_angstrom": [[2.528, 2.356, 7.893], [2.84, 7.421, 11.124], [9.924, 0.56, 10.533], [9.384, 2.866, 5.62], [9.769, 2.812, 11.909], [9.808, 5.403, 12.493], [7.17, 7.429, 13.484], [5.701, 1.542, 8.278], [3.882, 1.528, 9.966], [1.638, 7.477, 10.108], [9.777, 0.232, 5.89], [0.656, 6.247, 10.481], [1.121, 2.605, 8.667], [0.268, 1.634, 11.461], [4.651, 5.591, 5.35], [5.046, 5.304, 8.505], [5.757, 1.38, 6.666], [0.102, 10.021, 9.524], [10.267, 6.33, 7.706], [7.634, 4.101, 12.276], [6.161, 8.542, 8.008], [0.676, 4.146, 8.51], [7.916, 9.757, 12.468], [8.3, 8.687, 6.338], [2.06, 7.514, 8.491], [2.782, 2.344, 6.274], [3.175, 9.982, 11.301], [6.246, 7.569, 5.565], [6.214, 5.723, 7.473], [0.569, 8.709, 10.348], [1.64, 0.066, 9.106], [9.652, 6.14, 11.056], [2.756, 3.814, 5.586], [6.211, 10.37, 6.191], [6.374, 2.222, 10.754], [10.495, 1.789, 7.826], [9.468, 9.701, 8.344], [2.093, 6.323, 6.181], [4.251, 1.66, 6.052], [3.982, 9.492, 8.884], [1.21, 2.344, 10.276], [5.492, 8.589, 10.754], [6.706, 8.83, 6.511], [8.045, 3.649, 6.207], [4.57, 9.354, 11.891], [5.209, 3.568, 12.82], [3.29, 5.213, 6.169], [5.403, 0.192, 12.233], [0.851, 0.933, 12.764], [4.81, 6.699, 9.312], [3.135, 0.084, 9.774], [5.205, 4.006, 9.474], [6.364, 10.124, 14.576], [8.724, 7.449, 11.312], [1.117, 7.121, 7.22], [6.526, 2.906, 12.22], [1.428, 1.684, 5.626], [7.371, 4.934, 5.378], [9.78, 4.975, 8.472], [9.17, 3.946, 12.868], [6.162, 5.963, 5.868], [6.855, 2.518, 6.23], [9.676, 9.382, 6.774], [8.59, 4.231, 7.647], [10.389, 1.69, 6.194], [5.092, 8.338, 9.192], [3.717, 4.89, 7.699], [0.492, 8.458, 6.528], [6.751, 0.179, 13.099], [8.992, 5.252, 9.867], [5.251, 2.332, 9.607], [8.419, 8.21, 12.738], [3.963, 8.537, 23.837], [5.813, 6.46, 19.76], [0.47, 5.016, 20.229], [3.898, 7.469, 19.893], [2.214, 2.136, 23.407], [2.214, 7.385, 23.404], [10.968, 3.684, 18.657], [7.466, 6.096, 23.773], [4.027, 2.288, 19.886], [3.963, 4.721, 22.306], [5.714, 7.384, 23.405], [10.992, 9.471, 16.184], [0.415, 2.294, 20.119], [5.669, 4.802, 18.616], [7.61, 5.012, 20.106], [0.468, -0.529, 22.306], [0.541, 7.588, 19.793], [7.339, 1.76, 16.183], [0.462, 3.287, 23.83], [5.713, 8.851, 22.017], [2.136, 1.074, 19.696], [5.809, 1.028, 19.706], [7.566, 8.832, 18.197], [10.927, 9.139, 18.058], [7.657, 3.834, 18.369], [7.415, -0.268, 20.106], [0.465, 6.097, 23.773], [3.965, 0.847, 23.779], [2.215, 3.6, 22.015], [5.914, 8.146, 14.918], [4.02, 8.963, 18.468], [9.216, 8.855, 22.013], [2.216, 0.874, 21.825], [9.217, 6.126, 21.819], [9.214, 2.134, 23.4], [0.465, 8.538, 23.831], [9.202, 1.112, 19.665], [7.461, 3.285, 23.826], [5.711, 0.872, 21.819], [7.465, 0.845, 23.77], [9.321, 6.45, 19.677], [2.121, 6.394, 19.694], [5.714, 6.123, 21.821], [9.122, -0.204, 18.114], [5.712, 2.135, 23.4], [9.213, 3.604, 22.012], [9.22, 0.875, 21.817], [0.464, 4.72, 22.305], [2.217, 6.122, 21.821], [7.464, -0.531, 22.304], [10.936, -0.199, 20.029], [3.964, 3.288, 23.832], [2.323, 7.66, 17.852], [7.463, 4.72, 22.304], [3.964, -0.53, 22.31], [1.822, 6.752, 15.141], [2.025, 2.442, 18.181], [2.337, -0.329, 18.261], [3.685, 4.885, 20.125], [9.34, 2.539, 18.082], [2.217, 8.849, 22.013], [9.215, 7.387, 23.401], [5.712, -0.172, 17.967], [3.964, 6.095, 23.776], [0.464, 0.846, 23.776], [5.712, 3.602, 22.01], [4.09, -0.272, 20.13], [7.465, 8.536, 23.83], [7.44, 2.284, 19.771], [5.275, 6.034, 14.928], [5.003, 3.278, 15.668], [5.719, 7.786, 18.276], [7.306, 8.274, 16.273], [1.881, 5.143, 18.084], [4.73, 5.987, 11.999], [4.459, 8.455, 13.227], [1.594, 9.044, 13.531], [9.321, 7.732, 17.988], [6.348, 4.432, 14.948], [3.968, 3.725, 18.56], [7.202, 1.731, 13.189], [3.132, 6.608, 16.383], [9.643, 1.076, 15.168], [9.513, 6.482, 15.564], [9.302, 3.734, 14.436], [4.122, 8.279, 16.131], [9.358, 5.045, 18.187], [5.561, 1.43, 16.298], [7.267, 4.776, 16.566], [5.624, 2.384, 18.002], [9.706, 8.232, 13.666], [7.58, 7.529, 19.845]]}, "run_times": ["melt and quench of 2 cells with the learned potential PET-MAD, 64 runs (164 atoms): 2,436 to 5,922 s each on 4 vCPUs (AMD EPYC, Intel Xeon).", "r²SCAN relaxation, 127 runs (164 atoms): 134 to 1,048 s each on 16 vCPUs (AMD EPYC, Intel Xeon).", "HSE06 single point, 4 runs (164 atoms): 400 to 877 s each on 16 vCPUs (AMD EPYC, Intel Xeon)."]}